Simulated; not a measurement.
{"formula": "AuSnGeTe3", "space_group": "P2_1/m", "property": "Bader charges", "method": {"name": "r²SCAN+rVV10, with Bader's analysis of the density", "program": "our DFT code", "known_error": "In our tests on over 100 crystals, our DFT code's and VASP's mean charges of an element differed by 0.01 e in the median, and by about 0.3 e at most, in perchlorates, where our DFT code's match a calculation with all the electrons."}, "notes": ["Sites are numbered by element in the order of the structure's list, and are given only where an element's atoms differ by 0.05 e or more.", "A Bader charge is not an oxidation state: in a salt it's usually smaller, and in an alloy it also counts how the atoms share the space.", "Our own script averages the atoms' charges, and gives any maximum of the density on a bond between two like atoms of a non-metal or metalloid to those atoms.", "Electrons between the atoms, as in an electride, count as an atom's unless the density has a maximum there.", "The values leave out spin–orbit coupling."], "structure": {"cell": {"a": 8.373, "b": 4.318, "c": 9.304, "beta": 99.28}, "sites": [["Au", "2e", 0.1023, 0.25, 0.0076], ["Sn", "2e", 0.1554, 0.25, 0.6915], ["Ge", "2e", 0.6486, 0.25, 0.6419], ["Te", "2e", 0.1181, 0.25, 0.3658], ["Te", "2e", 0.5833, 0.25, 0.319], ["Te", "2e", 0.709, 0.25, 0.9556]], "relaxed_in": "r²SCAN+rVV10", "starting_structure": "a calculated one from the Alexandria database"}, "values": {"mean_charges_e": {"Au": -0.26, "Sn": 0.72, "Ge": 0.43, "Te": -0.29}, "charges_of_unlike_sites_e": {"Te1": -0.49, "Te2": -0.46, "Te3": 0.06}, "mean_basin_volumes_Å3": {"Au": 23.1, "Sn": 24.1, "Ge": 19.4, "Te": 33.1}}, "ground_state": {"method": "r²SCAN+rVV10", "program": "our DFT code", "energy_above_hull_meV_per_atom": 58, "magnetic_order": "none"}, "run_times": {"this_property": ["Our DFT code, r²SCAN+rVV10 single point with Bader charges (12 atoms, 252 k-points): 17 s on 16 vCPUs (AMD EPYC)."]}}